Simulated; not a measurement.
{"formula": "Ag3ZnCl6", "space_group": "Cmc2_1", "property": "relaxed structure and formation energy", "method": {"name": "r²SCAN", "program": "dft", "known_error": "On oxides and halides in our tests, it missed measured formation enthalpies by 0.07 eV per atom and volumes by 1% on average. Its competing phases and elements may have used any of our builds. Put on one zero, their energies agreed within 0.13 meV per atom in nine of ten, but about one magnetic run in fifty ended in another state."}, "notes": ["The hull is built from a list of measured and predicted phases of these elements, in the same method. Most of those were relaxed by a learned potential and then loosely by DFT, which in a few left the potential's cell as it was.", "In our tests the cohesive energies of 22 transition metals missed by 0.4 eV per atom on average, and a compound carries its elements' errors in proportion.", "A label such as Ag1 counts that element's sites, in the structure's order.", "The formation energy is relative to fcc Ag, hcp Zn and Cl₂ molecules.", "Our list of phases has no other structure of this formula, so none was compared.", "Its gap is called direct or indirect in the zone of the magnetic cell, which is twice as large as the crystal's primitive cell and folds its bands.", "r²SCAN can choose the wrong magnetic order, or give one to a crystal that really has none."], "caution": "Some of these results are doubtful; see the notes after them.", "values": {"formation_energy_eV_per_atom": -0.813, "energy_above_hull_meV_per_atom": 40, "cohesive_energy_eV_per_atom": 2.6, "band_gap_eV": 0.33, "gap_is_direct": false, "least_direct_gap_eV": 0.38, "density_g_per_cm3": 4.26, "volume_Å3_per_atom": 23.48, "magnetic_order": "antiferromagnetic", "kind_of_order_is_decided_in_this_method": true, "net_moment_μB_per_formula_unit": 0.0, "dimensions_of_bonding": 3, "is_polar": true, "nearest_neighbours_Å": {"Zn–Cl": 2.23, "Ag–Cl": 2.47}, "neighbours": {"Ag1": "5 Cl (2 at 2.47, 2 at 2.56 and 1 at 3.16 Å) [2 more Cl at 3.44 Å]", "Ag2": "6 Cl at 2.63 to 3.16 Å [1 more Cl at 3.48 Å]", "Zn": "4 Cl (1 at 2.23, 1 at 2.29 and 2 at 2.30 Å) [ZnCl₄ tetrahedron, angles 96 to 119°]", "Cl1": "1 Zn at 2.23 Å and 3 Ag (2 at 2.82 and 1 at 3.16 Å)", "Cl2": "1 Zn at 2.29 Å and 4 Ag (2 at 2.70 and 2 at 3.16 Å)", "Cl3": "1 Zn at 2.30 Å and 2 Ag at 2.56 and 2.74 Å", "Cl4": "3 Ag (1 at 2.47, 1 at 2.63 and 1 at 2.65 Å)"}, "shortest_distances_of_other_pairs_Å": {"Ag–Zn": 3.44, "Ag–Ag": 3.9}, "lowest_mixture_of_other_formulas": [{"formula": "Ag3Cl4", "space_group": "P-1", "share_of_atoms": 0.7, "formation_energy_eV_per_atom": -0.626, "structure_is_by_analogy": true}, {"formula": "ZnCl2", "space_group": "I-42d", "share_of_atoms": 0.3, "formation_energy_eV_per_atom": -1.381, "structure_is_from": "the Materials Project"}], "energy_above_that_mixture_meV_per_atom": 40}, "structure": {"cell": {"a": 10.545, "b": 14.039, "c": 6.344}, "sites": [["Ag", "4a", 0, 0.1207, 0], ["Ag", "8b", 0.1903, 0.4189, 0.0649], ["Zn", "4a", 0, 0.294, 0.6162], ["Cl", "4a", 0, 0.3109, 0.2674], ["Cl", "4a", 0, 0.4385, 0.7841], ["Cl", "8b", 0.1615, 0.2101, 0.7741], ["Cl", "8b", 0.1645, 0.0531, 0.2329]], "relaxed_in": "r²SCAN", "before_relaxation": {"source": "a calculated one from the Alexandria database", "space_group": "Cmc2_1", "cell": {"a": 10.607, "b": 14.485, "c": 6.489}, "sites": [["Ag", "4a", 0, 0.1213, 0], ["Ag", "8b", 0.1978, 0.4158, 0.0576], ["Zn", "4a", 0, 0.2946, 0.6233], ["Cl", "4a", 0, 0.3185, 0.2826], ["Cl", "4a", 0, 0.4318, 0.8087], ["Cl", "8b", 0.161, 0.2082, 0.7726], ["Cl", "8b", 0.1672, 0.0522, 0.2237]]}}, "notes_on_the_results": {"notes": ["DFT reaches this structure both by itself and after a learned potential has taken the relaxation's first steps. No distortion of lower symmetry was looked for, except any that an order of spins or orbitals brings, so the crystal may be unstable against one.", "Through its 5 Cl, Ag1 shares an edge with 1 Zn, and corners with 8 Ag (Ag–Cl–Ag 102 to 146°) and 1 Zn. Through its 6 Cl, Ag2 shares a face with 1 Ag, edges with 2 Ag, and corners with 6 Ag (Ag–Cl–Ag 102 to 146°) and 4 Zn. Through its 4 Cl, Zn shares an edge with 1 Ag, and corners with 9 Ag.", "In r²SCAN, a gap as narrow as this crystal's is often half the real one, or less."]}, "run_times": {"relaxation_and_ground_state": ["The learned potential PET-MAD, first guess at the structure, which DFT may not use (20 atoms): 15 s on 4 vCPUs (AMD EPYC).", "r²SCAN single point, 5 runs (20 atoms): from 9 s (32 k-points, light settings) to 20 s (24 k-points, spin-polarised) on 4 vCPUs (AMD EPYC), summing to 78 s.", "r²SCAN single point, 11 runs (spin-polarised): from 11 s (20 atoms, 32 k-points, light settings) to 41 s (40 atoms, 48 k-points) on 16 vCPUs (AMD EPYC), summing to 3.2 min.", "r²SCAN relaxation, 2 runs (20 atoms, spin-polarised): 14 s (24 k-points, 7 steps) and 20 s (48 k-points, 6 steps) on 16 vCPUs (AMD EPYC).", "r²SCAN single point with band energies, 3 runs (40 atoms, 48 k-points, spin-polarised): from 44 s (bands at 15 k-points) to 94 s (bands at 73 k-points) on 16 vCPUs (AMD EPYC), summing to 3.5 min.", "Together these used 2.0 vCPU-hours."]}}